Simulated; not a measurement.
{"step": "Ru(CH2CHCHCH2)(PhEt)* → Ru(PhEt)* + CH2CHCHCH2*", "covered_by": "NH*, 10 in the cell, or 5.9 a nm²", "abbreviations": {"PhEt": "ethylbenzene, C8H10"}, "face": "Ru(10-15)", "about": "Part of a network of reactions for the thermal atomic layer deposition of Ru on itself. The slab was cut from the crystal at rev-vdW-DF2's lattice (a = 2.711, c = 4.276 Å), and is 7.2 Å thick, with its lowest 50% of atoms held. It has narrow (0001) terraces, between steps of both close-packed sorts. In rev-vdW-DF2's tests of this slab with Cl, CO and an adatom, a finer k-mesh than the energies' moved an energy of adsorption by up to 0.01 eV (0.6%), a wider cell (where the site was the same) by 0.01 eV (0.6%), and more held layers by 0.13 eV (7.0%), where the percentages are of those energies' mean size.", "method": "Plane-wave PAW DFT in our DFT code. rev-vdW-DF2 made the structures and vibrations, from starts that learned potentials proposed, and r²SCAN+rVV10, optB88-vdW and RPBE are single points on those structures. optB88-vdW is close kin to rev-vdW-DF2, so their agreement shows little. RPBE has no dispersion, so it binds large fragments too weakly, to the slab and to each other. A star marks what is adsorbed. Energies are electronic, with no zero-point energy unless they say so. PET-MAD ran with D3 dispersion. The slab is Ru100, with its lowest 50 atoms held, in a cell of 1.69 nm² by 27.5 Å, with a dipole correction. Its k-mesh is 2×2 shifted for structures and 2×2 shifted for energies, which are extrapolated from a Gaussian smearing of 0.2 eV. Each energy had a search for lower electronic states. rev-vdW-DF2's also tested for a magnet, and the other methods have spin only where it found one. In a bond or a structure the slab's atoms are marked (s) and the layer's (l), and z is from the slab's highest atom under the layer alone. Atoms count as bonded within 1.22 times the sum of their covalent radii plus 0.1 Å, and hollows of different stacking aren't told apart. Wavenumbers are with the slab held still, so by the reduced mass the stretch of a bond to one of its atoms is too low, by up to about half where that atom is much the lighter. The layer is held still too, so the stretch of a heavy atom's bond to one of its light atoms can be several times too low. The layer's copies are spectators, and whatever the equation names is added to them. Every structure has that same count, which stay whole on the slab but are arranged anew, and its energy is taken against the layer alone, as its own search arranged it, which needn't be the lowest way. What is added can squeeze the spectators into the rest of a small cell, which can cost more than on a wide face at this coverage. Only a metal atom that is added, bare or in a complex, may bond to spectators, and not if one of its ligands is their like. Any other bond to one counts as another species, and so as another step. Whether such a layer would form, or last at a process's temperature, isn't tested here. Each reactant and product is at its lowest found, in a cell of its own with the whole layer. But Ru(CH2CHCHCH2)(PhEt)* was sought by landing the free molecule, so a lower form may lie behind a barrier. A path may pass through such a form, and the values still count from the given one.", "the_layer_alone_in_rev-vdW-DF2": {"copies_by_their_bonds": {"N to 3 Ru": 8, "N to 4 Ru": 2}}, "search": "The learned potential PET-MAD began 32 scans, tried tops in 80 further arrangements of the spectators, and refined the lowest. Another search began from a low pose of Ru(CH2CHCHCH2)(PhEt)* that DFT had relaxed. DFT tried only the lowest few paths, and a lower one may exist. Moves between sites, of the spectators too, are taken to be faster than the step.", "known_errors": ["Against 15 barriers of small molecules on Ru, Rh, Ir and NiAl, derived from measurements (three are those of functionals that match molecular beams, one of them RPBE), the mean absolute error was 0.41 eV (46% of the mean size) in rev-vdW-DF2, 0.50 (55%) in r²SCAN+rVV10, 0.35 (39%) in optB88-vdW and 0.16 (18%) in RPBE. On average rev-vdW-DF2 put the 7 from the gas 0.56 eV (77%) too low, the 5 splittings on the surface 0.29 eV (31%) too low and the 3 recombinations 0.28 eV (22%) too high. In rev-vdW-DF2, 29 differences between them of over 0.2 eV (0.87 on average) were 58% off, and 86% had the right sign. So rev-vdW-DF2 missed our pass mark (0.2 eV and 25%, with differences under 50% off and 85% right in sign). RPBE met it. Trends between faces are barely tested. No measured case had a halogen, a precursor or a large ligand, or was on Mo or a silicide.", "In all 26 whole reactions that were checked against tabulated enthalpies (of metal halides, carbonyls and RuO₄), all four methods put the way from the gaseous precursor to the film too far uphill, by a mean 1.6 to 1.9 eV a molecule (47% to 57% of the mean size). Their spread doesn't show this error, and how it's shared among the steps is unknown.", "That check is of clean faces. Among spectators only two values were checked, water's binding among O on Ru and CO's barrier to burning among O on Rh (with 0.44 of a layer, against the measured 0.5), and the mean absolute error was 0.18 eV (20% of the mean size) in rev-vdW-DF2, 0.33 (37%) in r²SCAN+rVV10, 0.18 (21%) in optB88-vdW and 0.27 (30%) in RPBE. These are too few for a pass.", "A lower arrangement may exist. A fragment that is no step's reactant has seldom had such a start.", "Of 161 random states and tops on covered faces, a search twice as long from another seed found one lower by over 0.1 eV for 29 (18%), by 1.12 eV at most, and only a higher one for 25. It found one for 1 of the 2 that had none.", "In 14 random cases with no spin in the narrower cells, VASP's r²SCAN+rVV10 gave the saddles' heights over their two ends within 0.008 eV of this program's on average (1.0% of their mean size), and 0.04 eV at worst."], "outcome": "The top is a saddle that was converged on DFT's forces, with a negative curvature along its mode. DFT relaxations from its two sides gave the structures before and after it. Those could stop at 0.05 eV/Å, so either may be a shelf and no true minimum.", "top_above_the_reactants_eV": {"covered": {"rev-vdW-DF2": 0.49, "r²SCAN+rVV10": 0.49, "optB88-vdW": 0.47, "RPBE": 0.41, "range": "0.08 eV, 17% of their mean size (0.02 eV without RPBE)"}}, "top_above_the_free_molecule_eV": {"covered": {"rev-vdW-DF2": -2.38, "r²SCAN+rVV10": -2.73, "optB88-vdW": -2.49, "RPBE": 0.62, "range": "3.35 eV, 163% of their mean size (0.35 eV without RPBE)", "signs": "differ, but only by RPBE's"}, "clean": {"rev-vdW-DF2": -5.03, "r²SCAN+rVV10": -5.51, "optB88-vdW": -4.98, "RPBE": -2.35}}, "rise_of_the_top_from_the_clean_face_eV": {"rev-vdW-DF2": 2.65, "r²SCAN+rVV10": 2.78, "optB88-vdW": 2.5, "RPBE": 2.97, "range": "0.47 eV, 17% of their mean size (0.28 eV without RPBE)", "signs": "agree"}, "entrance": "PET-MAD pressed the molecule through the layer onto the slab and lifted it off in several ways, and DFT relaxed only the highest point of the lowest one or two, with the height of its centre held and springs that keep its bonds from stretching far, which can raise it. A point whose layer then moved by over 0.8 Å is passed over, so the easiest way in may be lower. It lay 4.0 Å from the slab, and at -0.32 eV against the free molecule in rev-vdW-DF2. So no clear barrier over the gas was seen, but the potential may hide one further in.", "rates": {"about": "By transition-state theory, at kT/h over the highest in free energy of the top and the two sides, with no tunnelling, diffusion or count of equivalent paths. Where two fragments meet, a constant is per site, and is to be multiplied by both coverages. The adsorbate's atoms vibrate harmonically on a rigid slab, with imaginary modes and those under 50 cm⁻¹ raised to that, which understates the entropy of what is loosely bound. They leave out the layer's own vibrations and the entropy of its arrangements. The products apart have no energy here, so no rise to them is counted.", "°C": [200, 300, 400], "forward": {"rev-vdW-DF2_zero_point_change_to_the_top_eV": -0.03, "rev-vdW-DF2_prefactor_over_the_top_at_300_°C_per_s": "7.3e+12", "log10_rate_constant_per_s": {"rev-vdW-DF2": [7.9, 8.8, 9.4], "r²SCAN+rVV10": [7.9, 8.8, 9.5], "optB88-vdW": [8.1, 9.0, 9.6], "RPBE": [8.7, 9.5, 10.0], "range": [0.8, 0.7, 0.6], "range_without_RPBE": [0.2, 0.2, 0.2]}}, "from_the_gas": {"about": "Of an ideal gas that is trapped at every collision, and then either leaves or takes this step, on 15 sites a nm². It assumes a free way to where the path begins, which may be a ready hole in the layer, so the real chance may be orders of magnitude lower.", "collisions_per_site_and_s_at_10_Pa": [5000.0, 4500.0, 4200.0], "log10_chance_per_collision_if_the_way_in_is_free": {"rev-vdW-DF2": [0.0, 0.0, 0.0], "r²SCAN+rVV10": [0.0, 0.0, 0.0], "optB88-vdW": [0.0, 0.0, 0.0], "RPBE": [-12.3, -11.1, -10.2], "range": [12.3, 11.1, 10.2], "range_without_RPBE": [0.0, 0.0, 0.0]}}}, "in_rev-vdW-DF2": {"apart": {"Ru(CH2CHCHCH2)(PhEt)*": "Ru to 5 Ru; C to 1 Ru (×6)"}, "along_the_path": {"before": {"eV_against_the_top_on_the_structures_mesh": -0.29, "parting_Ru1–C9_Å": 2.45, "bonded": "Ru to 5 Ru; C to 1 Ru (×7)"}, "top": {"eV_against_the_top_on_the_structures_mesh": 0.0, "parting_Ru1–C9_Å": 2.96, "bonded": "Ru to 5 Ru; C to 2 Ru; C to 1 Ru (×6)"}, "after": {"eV_against_the_top_on_the_structures_mesh": -0.23, "parting_Ru1–C9_Å": 3.34, "bonded": "Ru to 5 Ru; C to 1 Ru (×6); C to 2 Ru"}}, "at_the_top": {"bonds_to_the_slab_Å": {"Ru1–Ru(s)": [2.5, 2.56, 2.6, 2.65, 2.71], "C2–Ru(s)": [2.19, 2.47], "C5–Ru(s)": [2.19], "C7–Ru(s)": [2.48], "C9–Ru(s)": [2.21], "C22–Ru(s)": [2.47], "C24–Ru(s)": [2.24], "C26–Ru(s)": [2.18]}, "own_bonds_Å": {"C2–C5": 1.44, "C5–C7": 1.42, "C7–C9": 1.44, "C12–C16": 1.54, "Ru1–C19": 2.39, "C16–C19": 1.52, "C19–C20": 1.42, "C20–C22": 1.4, "C22–C24": 1.44, "C24–C26": 1.46, "Ru1–C28": 2.19, "C19–C28": 1.43, "C26–C28": 1.47}, "bader_charge_e": -0.72, "bader_charges_e": {"Ru1": 0.18, "C2": -0.2, "C5": -0.1, "C7": -0.08, "C9": -0.16, "C12": 0.03, "C16": 0.06, "C19": -0.08, "C20": -0.02, "C22": -0.08, "C24": -0.1, "C26": -0.12, "C28": -0.12}, "work_function_eV": {"the_layer_alone": 3.76, "with_it": 3.43}, "wavenumbers_cm-1": "67i 47 73 85 95 111 115 128 133 159 182 194 212 224 236 308 317 332 356 383 386 447 463 497 502 556 573 616 646 665 712 729 768 776 783 822 846 878 888 894 903 913 922 940 974 978 999 1037 1042 1046 1114 1131 1149 1150 1217 1221 1274 1287 1320 1339 1348 1355 1386 1387 1425 1427 1433 1442 1452 1457 1465 2848 2908 2940 2945 2994 3003 3006 3009 3016 3025 3027 3028 3041 3062 3065 3085", "to_the_nearest_spectators_Å": ["H21–H(l) 1.73", "H8–H(l) 2.12", "H3–H(l) 2.35"], "structure_Å": "Ru1 0.00 0.00 0.76; C2 3.69 -4.42 1.60; H3 2.61 -4.63 1.57; H4 4.26 -5.34 1.83; C5 4.17 -3.19 2.17; H6 5.19 -3.14 2.56; C7 3.37 -2.02 2.21; H8 3.85 -1.15 2.68; C9 1.97 -1.89 1.90; H10 1.39 -1.31 2.63; H11 1.46 -2.80 1.60; C12 -1.64 0.41 4.95; H13 -2.17 1.36 5.12; H14 -2.19 -0.39 5.48; H15 -0.64 0.50 5.40; C16 -1.54 0.11 3.45; H17 -2.54 0.00 3.01; H18 -1.04 -0.87 3.32; C19 -0.77 1.18 2.69; C20 -1.37 2.46 2.56; H21 -2.42 2.56 2.83; C22 -0.63 3.62 2.33; H23 -1.11 4.58 2.54; C24 0.79 3.56 2.09; H25 1.42 4.39 2.42; C26 1.42 2.24 2.09; H27 2.49 2.23 2.34; C28 0.65 1.08 2.54; H29 1.18 0.36 3.17; Ru(s) 0.77 0.05 -1.72; Ru(s) -0.46 -2.10 -0.89; Ru(s) -1.86 0.21 -0.99; Ru(s) 2.49 -0.65 0.15; Ru(s) 1.32 1.96 -0.06; Ru(s) 4.00 -2.94 0.00; Ru(s) 5.27 -5.24 -0.12; Ru(s) 0.15 4.33 0.09; H(l) -3.55 2.24 1.55; H(l) 4.52 0.50 1.53; H(l) 0.29 -4.89 1.72"}}, "notes": ["Where a top lies below the reactants or the products, the barrier is only the rise to the higher of those.", "In RPBE the reactant lies above the free molecule at this structure, so barriers and rates from that state mean little there."], "notes_on_the_results": {"doubts": ["Ru(CH2CHCHCH2)(PhEt)* on the clean face has a ring that lies on the slab, and holds its Ru by only one carbon, so it's well on the way to splitting."]}, "run_times": ["a search for a fragment's layers with the learned potential PET-MAD (170 atoms): 4,888 s on 16 vCPUs (AMD EPYC).", "anneals by molecular dynamics, and relaxations with a learned potential, and not DFT (120 atoms): 128 s on one shared H100.", "relaxations with a learned potential, and not DFT (120 atoms): 1 s on one shared H100.", "rev-vdW-DF2 relaxation of a slab in our DFT code, 5 runs (120 atoms): 212 to 548 s each on 16 vCPUs (AMD EPYC, Intel Xeon).", "rev-vdW-DF2 single point on a slab in our DFT code, with a search for lower electronic states, 4 runs (120 to 149 atoms): 82 to 1,480 s each on 16 vCPUs (AMD EPYC, Intel Xeon).", "a search for a fragment's poses with the learned potential PET-MAD (129 atoms): 3,362 s on 16 vCPUs (Intel Xeon).", "a search for a step's saddles with the learned potential PET-MAD, 3 runs (129 to 149 atoms): 2,225 to 4,383 s each on 16 vCPUs (AMD EPYC, Intel Xeon).", "a search for a fragment's poses among spectators with the learned potential PET-MAD (149 atoms): 1,539 s on 16 vCPUs (AMD EPYC).", "rev-vdW-DF2 search for a saddle and its ends in our DFT code, with the learned potential PET-MAD choosing the steps, 2 runs (149 atoms): 1,651 to 5,474 s each on 16 vCPUs (AMD EPYC, Intel Xeon).", "r²SCAN+rVV10 single point on a slab in our DFT code, with a search for lower electronic states, 2 runs (120 to 149 atoms): 334 to 585 s each on 16 vCPUs (AMD EPYC, Intel Xeon).", "optB88-vdW single point on a slab in our DFT code, with a search for lower electronic states, 2 runs (120 to 149 atoms): 61 to 90 s each on 16 vCPUs (AMD EPYC).", "RPBE single point on a slab in our DFT code, with a search for lower electronic states, 2 runs (120 to 149 atoms): 97 to 219 s each on 16 vCPUs (AMD EPYC, Intel Xeon).", "rev-vdW-DF2 force constants of an adsorbate by finite differences in our DFT code, 5 runs (149 atoms): 1,946 to 4,977 s each on 16 vCPUs (Intel Xeon)."]}